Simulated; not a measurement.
{"formula": "Rb2Na2CdP2", "space_group": "R-3m", "property": "refractive index and optical absorption", "method": {"name": "r²SCAN+rVV10 by independent particles, moved to HSE06's gap, without excitons, local fields, phonons or spin–orbit coupling", "program": "dft", "known_error": "In our tests on 54 crystals with direct gaps over 1.2 eV, it missed the refractive index measured below the gap by 3% on average, while Abbe numbers were about a quarter too high, and absorption near the edge was often only half the measured."}, "notes": ["The onsets share the error of HSE06's gap. In our tests on 150 semiconductors to which it gave 1 to 4 eV, HSE06 missed the measured gap by 0.3 eV on average, and was up to about 1 eV too narrow in ionic ones."], "caution": "Some of these results are doubtful; see the notes after them.", "structure": {"cell": {"a": 5.254, "c": 28.908}, "sites": [["Rb", "6c", 0, 0, 0.2044], ["Na", "6c", 0, 0, 0.3913], ["Cd", "3a", 0, 0, 0], ["P", "6c", 0, 0, 0.0824]], "relaxed_in": "r²SCAN+rVV10", "starting_structure": "a calculated one, made by putting other elements into a structure from the Materials Project or the Crystallography Open Database and relaxing it with the learned potential PET-OMat"}, "values": {"refractive_index_at_long_wavelengths": 2.32, "electronic_permittivity": 5.37, "refractive_index_at_589_nm": 2.8, "refractive_index_at_589_nm_by_polarisation": {"across c": 2.57, "along c": 3.22}, "birefringence_at_long_wavelengths": 0.485, "birefringence_at_589_nm": 0.646, "abbe_number": null, "onset_of_direct_absorption_at_1_per_μm_eV": 2.04, "onset_above_band_gap_eV": 0.62, "onset_of_direct_absorption_at_10_per_μm_eV": 2.7, "direct_absorption_at_589_nm_per_μm": 2.3, "efficiency_of_an_ideal_solar_cell_0.5_μm_thick_by_direct_absorption_percent": 16.8}, "ground_state": {"method": "r²SCAN+rVV10", "program": "dft", "energy_above_hull_meV_per_atom": 60, "magnetic_order": "none"}, "notes_on_the_results": {"notes": ["Every transition is moved up by 0.36 eV, which makes the least direct gap 1.42 eV, as in HSE06. That is also its band gap.", "The transition across r²SCAN+rVV10's least direct gap, at Γ, is forbidden or nearly so: its Kane energy 2|p|²/m is under 0.01 eV. The first transition at that point whose mean Kane energy is 1 eV or more lies 0.63 eV higher.", "Direct absorption that is under 1 per μm, but can still matter in a thick piece, begins at the least direct gap of 1.42 eV.", "Some polarisation reaches 1 per μm at 2.01 eV, and at 2.62 eV all of them do, a spread of 0.62 eV. By axis, it is first reached at 2.01 eV across c and 2.62 eV along c.", "Up to 8 eV, the mean ε₂, smoothed by 0.1 eV, has peaks of 8.4 at 3.1 eV, 7.4 at 4.2 eV and 10 at 5.0 eV.", "Light of 589 nm lies above the direct gap, so the index there is the real part of a complex one, which we haven't tested and which can change fast with the wavelength. The mean index rises by 0.4275 from 656 to 486 nm, for an Abbe number of 4.2, which doesn't count, since the crystal absorbs at or near those wavelengths.", "Sunlight (AM1.5G) offers 32.1 mA/cm² above the band gap of 1.42 eV, of which a film 500 nm thick on a mirror, with no reflection at its front, absorbs 16.6. With only the radiative loss of a perfect absorber with that gap, a film's efficiency would be 16.8%.", "The remaining notes are on the crystal's structure and ground state.", "At its size, the gap in r²SCAN+rVV10 is typically 20 to 40% too narrow, by our tests, and can be under half the real one."]}, "run_times": {"this_property": ["HSE06 single point with band energies (7 atoms, 64 k-points, bands at 3 k-points): 18 s on 16 vCPUs (Intel Xeon).", "r²SCAN+rVV10 single point with independent-particle optics (7 atoms, 81 k-points, 74 bands, k·p interpolation between the k-points): 26 s on 4 vCPUs (Intel Xeon).", "r²SCAN+rVV10 single point with independent-particle optics (7 atoms, 81 k-points, 1 k-point for the optics, 13 empty bands): 20 s on 4 vCPUs (Intel Xeon).", "Together these used 7.9 vCPU-minutes."]}}